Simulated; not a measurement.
{"formula": "Ca2Ir2Si2C", "space_group": "C2/m", "property": "Mössbauer parameters", "of": {"nucleus": "193Ir"}, "method": {"name": "r²SCAN", "program": "dft", "known_error": "These runs use's own PAW data, which differ from the ground state's."}, "notes": ["Spin–orbit coupling is left out, which can move the gradients at and beside Ir. In our tests it moved some heavy elements' by next to nothing, and Bi's in Bi₂Se₃ by over half."], "values": {"sites": {"Ir": {"isomer_shift_mm_per_s": 0.87, "quadrupole_splitting_mm_per_s": -2.22, "Vzz_1e21_V_per_m2": -14.0, "asymmetry": 0.4, "Vzz_axis": "at 22° to its shortest bond (to C)"}}}, "structure": {"cell": {"a": 10.831, "b": 4.065, "c": 7.079, "beta": 129.33}, "sites": [["Ca", "4i", 0.4313, 0, 0.1615], ["Ir", "4i", 0.2013, 0, 0.3093], ["Si", "4i", 0.1477, 0, 0.5939], ["C", "2a", 0, 0, 0]], "relaxed_in": "r²SCAN", "starting_structure": "a calculated one from the Alexandria database"}, "ground_state": {"method": "r²SCAN", "program": "dft", "energy_above_hull_meV_per_atom": 104, "magnetic_order": "none"}, "notes_on_the_results": {"notes": ["The parameters are for atoms at rest. Velocities are for the γ ray of 73 keV. The splitting has the sign of eQVzz, for the ground level's tabulated quadrupole moment Q of +751 mb (Stone, IAEA, INDC(NDS)-0833, 2021).", "By Löwdin's projections in the DFT code, Ir's d orbitals hold 7.89 electrons, and dxy + dx²−y² − (dxz + dyz)/2 − dz² is +0.20, with z along the axis of Vzz. These counts move charge from anions to cations, so they compare only between sites with like neighbours, and to about 0.03 electron. A positive imbalance makes Vzz more positive, but uneven p orbitals, which aren't counted, often outweigh it.", "The isomer shift is against Ir metal, from the density at the nucleus by a straight line that is fitted to the measured shifts of 7 sites. So few sites make the known error itself unsure, and five of them are complex ions, which we calculated in salts of our own choice."]}, "run_times": {"this_property": ["r²SCAN single point with electric field gradients (7 atoms, 3,200 k-points): 1.7 min on 4 vCPUs (Intel Xeon).", "r²SCAN single point with electric field gradients on a coarser k-mesh as a check (7 atoms, 1,728 k-points): 2.1 min on 4 vCPUs (Intel Xeon).", "r²SCAN single point (7 atoms, 720 k-points): 35 s on 4 vCPUs (Intel Xeon).", "Together these used 18 vCPU-minutes."]}}